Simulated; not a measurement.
{"formula": "Ni3Ge", "space_group": "Pm-3m", "property": "lattice thermal conductivity", "of": {"temperature_K": 600}, "method": {"name": "the phonons' Boltzmann equation with three-phonon, four-phonon and isotope scattering but none by electrons, and wave-like tunnelling between branches, on forces from r²SCAN", "program": "The DFT code, phono3py 4.13 and FourPhonon 1.3, with our own scripts for the force constants", "known_error": "In our test on six metals, against the lattice's part in published calculations that have the electrons' scattering, three came within 15% and three were about 2 to 4 times too high, and four carbides and nitrides that we checked for their high values were 4 to 9 times too high."}, "notes": ["The conductivity is a mean over directions, for the perfect lattice as it is at 0 K, whether or not that survives to this temperature.", "The force constants were fitted to the forces in 72 randomly displaced supercells, without the long-range forces of Born charges, which need a gap.", "In r²SCAN the crystal has no gap, or one of under 0.1 eV. Heat that electrons carry, which is most of a good metal's, is left out, and so is their scattering of phonons. In our test, InAs, InSb and black phosphorus, whose calculated gaps are under 0.1 eV, came within 13% of their measured conductivities. Cu, TiC and θ-TaN came within 15% of the lattice's part in published calculations that have that scattering, but W was 4 times as high. Al was about 2 to 3.5 times as high as published even without it.", "The strongest bonds set the cubic forces' share, which says little of a loosely held atom.", "The carriers' medians are weighted by the heat that each mode carries, and that of the free path needn't be the product of the other two. These medians follow whichever modes still carry the heat, so more scattering can raise them.", "Branches are counted from the lowest at each wavevector.", "The phonons' mesh has 3,375 wavevectors, and a listed mode's share of the heat is that of all its equivalent wavevectors together. The modes nearest Γ also stand for the longer waves that the mesh misses, so their shares, and those of the lowest frequencies, depend on the mesh. The four-phonon rates are sampled at random, so the lifetime and share of a mode that is scattered mostly that way can be far off.", "Tunnelling between branches is in the conductivity, and is left out of the shares of the heat and of the medians. Tunnelling isn't calculated again for any figure in grains, with one isotope or without four-phonon scattering.", "The grains' walls are taken to scatter every phonon.", "The heat capacity and the diffusivity too are the vibrations' alone.", "The supercells' electrons are smeared by 0.2 eV, which weakens any anomaly that comes from the Fermi surface.", "Wavevectors q are in the reciprocal axes of the conventional cell."], "caution": "The crystal's structure or ground state is in some doubt; see the notes after the results.", "values": {"conductivity_W_per_m_K": 5.7, "isotopically_pure_conductivity_W_per_m_K": 5.8, "conductivity_in_100_nm_grains_W_per_m_K": 5.0, "lattice_thermal_diffusivity_mm2_per_s": 1.5, "isochoric_heat_capacity_MJ_per_m3_K": 3.68, "heat_carriers": {"median_free_path_nm": 4.3, "median_speed_km_per_s": 2.5, "median_lifetime_ps": 1.6, "percent_of_heat_capacity_that_carries_half_the_heat": 5.5}, "frequency_below_which_heat_is_carried_cm-1": {"50%": 129, "90%": 218}, "percent_of_heat_by_frequency_cm-1": {"0 to 50": 14, "50 to 75": 12, "75 to 100": 11, "100 to 125": 11, "125 to 150": 11, "150 to 175": 12, "175 to 200": 13, "200 to 225": 8, "225 to 250": 5, "over 250": 3}, "percent_of_heat_by_branch": {"1": 17, "2": 15, "3": 28, "4": 4, "5": 6, "6": 7, "7 to 12": 23}, "modes_that_carry_the_most_heat": [{"branch": 3, "at": "q = (1/15, 0, 0)", "equivalent_wavevectors": 6, "frequency_cm-1": 37, "speed_km_per_s": 5.8, "lifetime_ps": 23, "percent_of_heat": 4.6}, {"branch": 3, "at": "q = (1/15, 1/15, 0)", "equivalent_wavevectors": 12, "frequency_cm-1": 55, "speed_km_per_s": 6.0, "lifetime_ps": 12, "percent_of_heat": 4.3}, {"branch": 3, "at": "q = (2/15, 1/15, 0)", "equivalent_wavevectors": 24, "frequency_cm-1": 83, "speed_km_per_s": 5.6, "lifetime_ps": 4.4, "percent_of_heat": 2.2}, {"branch": 3, "at": "q = (1/15, 1/15, 1/15)", "equivalent_wavevectors": 8, "frequency_cm-1": 68, "speed_km_per_s": 6.0, "lifetime_ps": 6.4, "percent_of_heat": 1.4}, {"branch": 1, "at": "q = (1/15, 1/15, 0)", "equivalent_wavevectors": 12, "frequency_cm-1": 25, "speed_km_per_s": 2.8, "lifetime_ps": 17, "percent_of_heat": 1.3}, {"branch": 3, "at": "q = (2/15, 0, 0)", "equivalent_wavevectors": 6, "frequency_cm-1": 72, "speed_km_per_s": 5.5, "lifetime_ps": 9.8, "percent_of_heat": 1.2}, {"branch": 3, "at": "q = (2/15, 1/15, 1/15)", "equivalent_wavevectors": 24, "frequency_cm-1": 93, "speed_km_per_s": 5.6, "lifetime_ps": 2.4, "percent_of_heat": 1.2}, {"branch": 1, "at": "q = (2/15, 1/15, 0)", "equivalent_wavevectors": 24, "frequency_cm-1": 43, "speed_km_per_s": 3.2, "lifetime_ps": 7.6, "percent_of_heat": 1.2}], "heat_capacity_weighted_anharmonic_linewidth_percent_of_frequency": 3.4, "cubic_forces_at_classical_thermal_displacements_percent_of_harmonic": 23, "four_phonon_percent_of_heat_carrying_phonons_scattering": 21, "tunnelling_percent_of_conductivity": 7}, "structure": {"cell": {"a": 3.533}, "sites": [["Ni", "3c", 0, 0.5, 0.5], ["Ge", "1a", 0, 0, 0]], "relaxed_in": "r²SCAN", "starting_structure": "a calculated one from the Materials Project"}, "ground_state": {"method": "r²SCAN", "program": "dft", "energy_above_hull_meV_per_atom": 0, "magnetic_order": "none"}, "notes_on_the_results": {"notes": ["The conductivity would be 33% higher without four-phonon scattering, and 3% lower in the relaxation-time approximation.", "Our own correction for the longest sound waves, which phono3py's mesh samples poorly, gives 6% of the conductivity.", "A separate calculation of its harmonic spectrum, by frozen waves, found no imaginary mode at its own wavevectors.", "The remaining notes are on the crystal's structure and ground state.", "Learned potentials relaxed some other structures of this formula and put them higher, and DFT didn't calculate them, so one may still be lower."]}, "run_times": {"this_property": ["Drawing of randomly displaced supercells: 1 s on 4 vCPUs (Intel Xeon).", "r²SCAN single point, 70 runs: from 17 s (20 atoms, 75 k-points) to 3.8 min (32 atoms, 144 k-points) on 16 vCPUs (AMD EPYC), summing to 76 min.", "r²SCAN single point, 6 runs (16 atoms): from 40 s (4×4×4 k-mesh) to 1.7 min (105 k-points) on 4 vCPUs, summing to 6.3 min.", "phono3py and FourPhonon, phonon Boltzmann transport with three-phonon scattering and randomly sampled four-phonon processes, after a fit of force constants to given forces (4 atoms, 3,375 three-phonon q-points): 80 s on 16 vCPUs (Intel Xeon).", "Together these used 21 vCPU-hours."]}}